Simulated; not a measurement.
{"formula": "Y2Zr4Ga3C3", "space_group": "C2/c", "property": "relaxed structure and formation energy", "method": {"name": "r²SCAN", "program": "dft", "known_error": "On alloys and other crystals with few anions or none in our tests, it missed measured formation enthalpies by 0.05 eV per atom and volumes by 1.5% on average. Its competing phases and elements may have used any of our builds. Put on one zero, their energies agreed within 0.13 meV per atom in nine of ten, but about one magnetic run in fifty ended in another state."}, "notes": ["The hull is built from a list of measured and predicted phases of these elements, in the same method. Most of those were relaxed by a learned potential and then loosely by DFT, which in a few left the potential's cell as it was.", "In our tests the cohesive energies of 22 transition metals missed by 0.4 eV per atom on average, and a compound carries its elements' errors in proportion.", "The states at the Fermi level are averaged over about 0.1 eV.", "A label such as Zr1 counts that element's sites, in the structure's order.", "Our list of phases has no other structure of this formula, so none was compared."], "structure": {"cell": {"a": 10.134, "b": 5.857, "c": 14.809, "beta": 103.54}, "sites": [["Y", "8f", 0.0445, 0.0824, 0.89], ["Zr", "8f", 0.1113, 0.4108, 0.084], ["Zr", "8f", 0.2245, 0.4185, 0.416], ["Ga", "4e", 0, 0.445, 0.25], ["Ga", "8f", 0.2345, 0.1495, 0.2507], ["C", "4c", 0.25, 0.25, 0], ["C", "8f", 0.086, 0.258, 0.5001]], "relaxed_in": "r²SCAN", "before_relaxation": {"source": "a calculated one from the Open Quantum Materials Database", "space_group": "C2/c", "cell": {"a": 10.16, "b": 5.871, "c": 14.89, "beta": 103.51}, "sites": [["Y", "8f", 0.0445, 0.0822, 0.8906], ["Zr", "8f", 0.1113, 0.4108, 0.0836], ["Zr", "8f", 0.2245, 0.4186, 0.4164], ["Ga", "4e", 0, 0.4382, 0.25], ["Ga", "8f", 0.2375, 0.1521, 0.2506], ["C", "4c", 0.25, 0.25, 0], ["C", "8f", 0.0857, 0.2571, 0.5001]]}}, "values": {"formation_energy_eV_per_atom": -0.801, "energy_above_hull_meV_per_atom": 81, "cohesive_energy_eV_per_atom": 6.0, "band_gap_eV": 0.0, "states_at_fermi_level_per_eV_per_atom": 0.32, "unenhanced_sommerfeld_coefficient_mJ_per_K2_per_mol_of_atoms": 0.76, "density_g_per_cm3": 6.12, "volume_Å3_per_atom": 17.8, "magnetic_order": "none", "dimensions_of_bonding": 3, "is_polar": false, "nearest_neighbours_Å": {"Zr–C": 2.28, "Y–C": 2.52, "Zr–Ga": 2.92}, "neighbours": {"Y": "3 C (1 at 2.52, 1 at 2.54 and 1 at 2.55 Å), 8 Zr at 3.35 to 3.43 Å, 6 Ga at 3.38 to 3.74 Å and 1 Y at 3.71 Å", "Zr1 and Zr2": "3 C at 2.28 to 2.29 Å, 3 Ga at 2.92 to 2.94 Å, 5 Zr at 3.12 to 3.41 Å and 4 Y at 3.35 to 3.43 Å", "Ga1 and Ga2": "4 Zr at 2.92 to 2.94 Å, 4 Ga at 2.94 to 2.95 Å and 4 Y at 3.38 to 3.74 Å", "C1 and C2": "4 Zr at 2.28 to 2.29 Å and 2 Y at 2.52 to 2.55 Å [CZr₄Y₂ octahedron, angles 86 to 97°]"}, "lowest_mixture_of_other_formulas": [{"formula": "Zr4GaC3", "space_group": "P6_3/mmc", "share_of_atoms": 0.667, "formation_energy_eV_per_atom": -0.941, "structure_is_from": "OQMD"}, {"formula": "YGa", "space_group": "Cmcm", "share_of_atoms": 0.333, "formation_energy_eV_per_atom": -0.764, "structure_is_from": "the Materials Project"}], "energy_above_that_mixture_meV_per_atom": 81}, "notes_on_the_results": {"notes": ["DFT reaches this structure both by itself and after a learned potential has taken the relaxation's first steps. No distortion of lower symmetry was looked for, except any that an order of spins or orbitals brings, so the crystal may be unstable against one.", "Through its 3 C, Y shares edges with 1 Y and 2 Zr, and corners with 1 Y (Y–C–Y 180°) and 8 Zr. Through its 3 C, each Zr shares edges with 1 Y and 2 Zr, and corners with 4 Y and 5 Zr (Zr–C–Zr 93 to 180°). That count leaves out Ga.", "The formation energy is relative to hcp Y (ferromagnetic in r²SCAN, unlike the real metal; the moments lower that metal by about 40 meV per Y atom), ω-Zr (lower in r²SCAN than its usual form), α-Ga and graphite.", "No lower state came from starting with parallel spins."]}, "run_times": {"relaxation_and_ground_state": ["The learned potential PET-MAD, first guess at the structure, which DFT may not use (24 atoms): 11 s on 4 vCPUs (AMD EPYC).", "r²SCAN single point, 2 runs (24 atoms, 24 k-points, spin-polarised): 48 to 51 s each on 4 vCPUs (Intel Xeon).", "r²SCAN single point, 4 runs (24 atoms): from 9 s (72 k-points, light settings) to 40 s (243 k-points) on 16 vCPUs (Intel Xeon), summing to 86 s.", "r²SCAN relaxation, 2 runs (24 atoms): 21 s (36 k-points, 4 steps) and 38 s (98 k-points, 6 steps) on 16 vCPUs (Intel Xeon).", "r²SCAN single point with band energies (24 atoms, 120 k-points, bands at 164 k-points): 66 s on 16 vCPUs (Intel Xeon).", "Together these used 64 vCPU-minutes."]}}